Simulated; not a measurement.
{"material": "amorphous SiO₂/largely crystalline HfO₂ with an oxide layer of 50% Po and 50% Ta", "family": "dipole layers between amorphous silica and largely crystalline hafnia", "design": {"dopant": "Po", "codopant": "Ta", "share": 50}, "added_cations_1e14_per_cm2": {"Po": 3.63, "Ta": 3.63}, "method": "Learned potentials made this structure. NEP89 quenched the two films, and PET-MAD relaxed them, and then, with every mass set to 25 u, melted the middle of the stack at 5000 K, held it at 3200 K for 4.5 ps, cooled it to 1400 K in 9 ps and then to 100 K, and relaxed it. r²SCAN at 500 eV (PAW, Γ point, dipole correction) then relaxed it for up to 12 steps, towards 0.12 eV/Å. Atoms tagged 0 stayed where the potentials put them, and those tagged 2 moved as one body. The undoped stacks' and crystalline oxides' values were calculated beforehand in the DFT code, with the same PAW files. A threshold shift is the vacuum step of a blank, which is the same stack with a layer of HfO₂, less this stack's.", "check_against_measurements": "This method missed its check: for six elements, differences between mean shifts were 0.32 V off, where 0.25 was allowed and predicting no change gives 0.44. That supports a large change's direction, and not its size. The other quantities are unchecked. No measured shift was compared for Po.", "limits": "There is no silicon channel, gate metal or fixed charge, and the layer was put at the interface by hand. The potentials have no explicit long-range electrostatics. PET-MAD's energies favour large dipoles more than r²SCAN's do, so it probably exaggerates differences between layers. The slab's free faces can set its gap. The melt's height is fixed by an assumed volume for each oxide, which the added thickness mostly repeats.", "note": "This is one small glass. Its step scatters from glass to glass by 0.6 to 1.2 V, depending on the layer, so only the mean of many is a prediction. A state's shares are as the DFT code divides it among the atoms, and another division would give other shares.", "zero_of_the_shifts": "The blank only adds HfO₂ to HfO₂, which should shift nothing, yet its vacuum step lies 0.26 ± 0.05 V from that of the stack with no layer, for an unknown cause. So the zero of these shifts is unsure by about that much, and those from the blank were mostly more negative than the measured ones.", "threshold_shift_of_all_cells_V": {"mean": -0.796, "standard_error": 0.076, "cells": 125, "mean_from_the_stack_with_no_layer": -0.512}, "r2SCAN": {"vacuum_step_hafnia_less_silica_eV": -0.426, "slab_gap_eV": 2.708, "highest_filled_state_shares": {"O": 0.95, "Si": 0.0, "Hf": 0.05, "Po": 0.0, "Ta": 0.0}, "lowest_empty_state_shares": {"O": 0.45, "Si": 0.03, "Hf": 0.01, "Po": 0.44, "Ta": 0.07}, "threshold_shift_V": -0.94, "largest_force_left_eV_per_angstrom": 0.402, "dopants": {"Po": {"effective_coordination_number": 3.19, "oxygen_bond_angstrom": 2.039, "share_of_its_oxygens_on_Si": 0.38, "share_of_its_oxygens_on_Hf": 0.31}, "Ta": {"effective_coordination_number": 4.65, "oxygen_bond_angstrom": 1.917, "share_of_its_oxygens_on_Si": 0.11, "share_of_its_oxygens_on_Hf": 0.63}}, "Si_O_Si_bridges": 42, "oxygens_on_one_Si": 12, "O_O_bonds": 0}, "structure_from_the_learned_potentials": {"cell_angstrom": [10.5, 10.5, 30.0], "elements": "O O O O O Si Si O Si Si Si Si O O O O O O Si O O O Si O Si Si O Si Si O O O O O O Si O O O O Si O O O O Si Si Si O O O Si Si Si O O O O O O O Si O O O Si O O Si Si O O Hf O O O Hf Hf O O O O Hf O O Hf O O Hf O Hf O O O Hf O O O O O Hf Hf O O O O O O O Hf O O O O O O O Hf Hf Hf Hf O O O O O Hf O O Hf Hf O O Hf Hf O O Hf Hf O Hf Hf O O O O Po O Ta O Ta O O O Po O Ta O Po O O O O Po Ta O O O O O", "tags": "00011101110100101100001110110011101000110001010010101100001001111000111112211211212111211122221112222112222221121112112221112222221211211211122111111111111111111111111111", "positions_angstrom": [[0.65, 7.372, 8.825], [7.923, 1.244, 9.054], [8.606, 9.774, 6.041], [3.039, 2.419, 13.376], [3.339, 9.316, 9.788], [7.284, 7.27, 10.095], [7.054, 9.508, 6.484], [6.866, 6.029, 11.049], [8.209, 2.861, 9.487], [4.697, 8.201, 13.351], [3.577, 5.791, 7.416], [4.823, 9.336, 10.512], [9.646, 9.429, 8.348], [1.666, 3.479, 5.489], [8.784, 7.943, 10.292], [0.365, 2.667, 7.587], [0.538, 3.14, 12.549], [4.02, 5.631, 11.128], [6.63, 6.561, 7.219], [2.725, 1.775, 7.11], [2.504, 6.864, 6.817], [7.392, 6.573, 8.664], [3.28, 2.107, 11.762], [7.71, 7.161, 15.107], [8.753, 3.581, 16.503], [6.426, 0.661, 8.791], [5.531, 0.237, 10.072], [10.415, 4.234, 11.477], [10.016, 9.482, 6.78], [9.395, 3.806, 5.716], [6.977, 3.04, 10.568], [9.544, 3.388, 10.323], [4.362, 9.096, 12.046], [0.58, 0.2, 6.597], [7.923, 2.27, 15.872], [1.262, 1.297, 7.6], [8.175, 3.65, 8.029], [7.003, 2.709, 5.79], [7.067, 2.076, 13.206], [2.97, 3.262, 10.657], [0.353, 3.848, 6.44], [1.536, 0.612, 9.029], [5.041, 6.431, 7.508], [4.872, 1.927, 11.791], [3.737, 4.37, 6.67], [5.492, 5.675, 11.862], [5.783, 1.675, 6.099], [3.136, 2.977, 6.105], [8.417, 1.67, 18.981], [4.432, 2.27, 5.372], [2.461, 0.73, 11.418], [7.929, 3.869, 6.443], [2.765, 4.866, 10.367], [2.027, 10.192, 10.233], [6.676, 9.743, 8.056], [6.801, 7.912, 6.314], [5.627, 1.62, 7.734], [6.175, 0.134, 5.657], [5.47, 6.836, 12.973], [0.434, 5.36, 7.057], [0.163, 8.031, 6.364], [10.16, 8.46, 9.548], [0.681, 9.273, 10.594], [5.76, 4.249, 12.555], [4.565, 5.28, 15.268], [0.928, 6.899, 7.27], [2.892, 5.455, 8.847], [7.207, 5.324, 6.332], [6.244, 2.778, 12.018], [3.244, 6.106, 14.859], [1.198, 5.058, 10.816], [2.419, 6.584, 16.191], [3.23, 2.766, 18.215], [1.571, 0.306, 22.615], [10.316, 8.411, 24.625], [4.996, 8.95, 18.895], [6.975, 8.119, 19.282], [3.319, 1.723, 23.099], [6.904, 4.215, 20.374], [10.328, 1.187, 20.811], [6.82, 0.353, 24.57], [3.405, 9.451, 21.158], [10.317, 6.971, 23.102], [3.04, 9.22, 16.258], [5.512, 3.265, 17.058], [8.594, 5.459, 20.531], [5.067, 8.086, 22.812], [3.664, 6.702, 20.863], [1.771, 0.319, 20.487], [2.988, 10.218, 18.791], [5.068, 9.559, 24.2], [8.579, 5.557, 22.616], [3.318, 0.354, 24.571], [8.565, 8.083, 22.814], [6.589, 2.798, 18.975], [1.159, 8.958, 19.967], [9.176, 8.074, 12.972], [6.814, 8.412, 24.628], [5.068, 2.837, 22.808], [6.819, 5.602, 24.571], [5.068, 4.309, 24.199], [10.313, 2.615, 19.05], [6.724, 9.564, 20.674], [10.321, 5.602, 24.575], [3.318, 5.604, 24.573], [3.319, 8.413, 24.626], [8.579, 0.306, 22.616], [1.57, 5.556, 22.616], [10.32, 0.351, 24.573], [10.297, 7.678, 19.064], [1.744, 4.087, 18.991], [8.568, 2.834, 22.813], [5.901, 0.168, 16.298], [8.412, 6.704, 18.95], [8.937, 9.15, 19.566], [1.567, 8.084, 22.815], [9.537, 5.266, 12.356], [3.128, 8.197, 19.66], [3.316, 6.974, 23.1], [6.816, 6.973, 23.102], [1.568, 9.559, 24.201], [5.589, 6.29, 18.622], [3.386, 1.52, 20.974], [8.95, 4.656, 15.292], [5.073, 0.31, 22.615], [10.32, 3.162, 24.623], [8.568, 9.558, 24.201], [6.816, 3.163, 24.624], [1.571, 2.834, 22.811], [1.57, 4.308, 24.2], [8.39, 0.312, 20.509], [3.32, 3.162, 24.625], [10.331, 5.874, 17.606], [5.174, 5.388, 20.467], [6.817, 1.724, 23.1], [10.14, 6.797, 20.901], [2.49, 3.91, 16.593], [8.571, 4.308, 24.2], [4.962, 0.159, 20.507], [6.756, 6.757, 20.965], [9.236, 6.279, 14.065], [10.319, 1.721, 23.099], [5.069, 5.559, 22.614], [3.462, 1.392, 16.654], [7.881, 4.039, 17.81], [5.098, 1.256, 18.731], [6.087, 5.749, 16.641], [10.181, 3.037, 17.046], [1.347, 8.398, 15.703], [5.404, 7.637, 16.282], [1.545, 5.372, 17.647], [6.669, 1.556, 20.888], [0.74, 9.762, 14.48], [5.628, 9.154, 14.216], [9.547, 9.95, 13.334], [1.904, 6.872, 18.733], [4.16, 10.307, 17.308], [5.969, 8.231, 10.19], [1.549, 3.3, 14.403], [7.427, 8.851, 17.453], [1.577, 1.661, 18.905], [0.34, 8.614, 17.16], [4.554, 3.785, 19.402], [6.002, 2.061, 15.305], [6.921, 8.811, 15.675], [0.368, 7.03, 14.783], [8.305, 9.956, 14.89], [9.807, 3.978, 20.284], [3.333, 7.558, 14.062], [2.319, 5.115, 13.914]]}, "structure_after_r2SCAN": {"cell_angstrom": [10.5, 10.5, 30.0], "elements": "O O O O O Si Si O Si Si Si Si O O O O O O Si O O O Si O Si Si O Si Si O O O O O O Si O O O O Si O O O O Si Si Si O O O Si Si Si O O O O O O O Si O O O Si O O Si Si O O Hf O O O Hf Hf O O O O Hf O O Hf O O Hf O Hf O O O Hf O O O O O Hf Hf O O O O O O O Hf O O O O O O O Hf Hf Hf Hf O O O O O Hf O O Hf Hf O O Hf Hf O O Hf Hf O Hf Hf O O O O Po O Ta O Ta O O O Po O Ta O Po O O O O Po Ta O O O O O", "tags": "00011101110100101100001110110011101000110001010010101100001001111000111112211211212111211122221112222112222221121112112221112222221211211211122111111111111111111111111111", "positions_angstrom": [[0.65, 7.372, 8.825], [7.923, 1.244, 9.054], [8.606, 9.774, 6.041], [2.972, 2.52, 13.282], [3.338, 9.336, 9.627], [7.292, 7.284, 10.087], [7.054, 9.508, 6.484], [6.858, 6.075, 11.079], [8.197, 2.875, 9.467], [4.606, 8.241, 13.228], [3.577, 5.791, 7.416], [4.797, 9.315, 10.395], [9.646, 9.429, 8.348], [1.666, 3.479, 5.489], [8.798, 7.93, 10.261], [0.365, 2.667, 7.587], [0.332, 3.254, 12.653], [4.033, 5.544, 11.146], [6.63, 6.561, 7.219], [2.725, 1.775, 7.11], [2.504, 6.864, 6.817], [7.392, 6.573, 8.664], [3.283, 2.111, 11.713], [7.596, 7.49, 15.089], [8.569, 3.954, 16.238], [6.426, 0.661, 8.791], [5.526, 0.239, 10.065], [10.352, 4.314, 11.48], [10.016, 9.482, 6.78], [9.395, 3.806, 5.716], [6.885, 3.122, 10.418], [9.494, 3.402, 10.348], [4.232, 9.001, 11.863], [0.58, 0.2, 6.597], [7.825, 2.601, 15.601], [1.262, 1.297, 7.6], [8.175, 3.65, 8.029], [7.003, 2.709, 5.79], [7.204, 1.979, 12.935], [2.947, 3.217, 10.564], [0.353, 3.848, 6.44], [1.536, 0.612, 9.029], [5.041, 6.431, 7.508], [4.876, 1.984, 11.766], [3.737, 4.37, 6.67], [5.494, 5.667, 11.886], [5.783, 1.675, 6.099], [3.136, 2.977, 6.105], [8.154, 2.022, 18.675], [4.432, 2.27, 5.372], [2.513, 0.704, 11.386], [7.929, 3.869, 6.443], [2.76, 4.831, 10.353], [2.047, 10.176, 10.205], [6.676, 9.743, 8.056], [6.801, 7.912, 6.314], [5.627, 1.62, 7.734], [6.175, 0.134, 5.657], [5.421, 6.852, 12.979], [0.434, 5.36, 7.057], [0.163, 8.031, 6.364], [10.174, 8.464, 9.546], [0.701, 9.269, 10.58], [5.863, 4.242, 12.575], [4.363, 5.548, 15.229], [0.928, 6.899, 7.27], [2.892, 5.455, 8.847], [7.207, 5.324, 6.332], [6.289, 2.778, 11.905], [3.004, 6.27, 14.749], [1.205, 5.024, 10.822], [2.129, 6.875, 15.988], [2.944, 3.031, 18.095], [1.302, 0.719, 22.316], [10.047, 8.824, 24.326], [4.705, 9.367, 18.634], [6.684, 8.521, 19.04], [3.05, 2.136, 22.8], [6.631, 4.614, 20.068], [10.049, 1.585, 20.527], [6.551, 0.766, 24.271], [3.122, 9.881, 20.833], [10.048, 7.384, 22.803], [2.828, 9.572, 15.826], [5.442, 3.464, 16.735], [8.316, 5.852, 20.24], [4.798, 8.499, 22.512], [3.415, 7.111, 20.577], [1.472, 0.678, 20.194], [2.609, 10.516, 18.378], [4.799, 9.972, 23.901], [8.31, 5.97, 22.317], [3.049, 0.767, 24.272], [8.296, 8.496, 22.515], [6.344, 3.161, 18.701], [0.879, 9.318, 19.69], [8.717, 8.461, 12.829], [6.545, 8.825, 24.329], [4.799, 3.25, 22.509], [6.55, 6.015, 24.272], [4.799, 4.722, 23.9], [10.025, 3.0, 18.796], [6.465, 9.959, 20.422], [10.052, 6.016, 24.276], [3.049, 6.017, 24.274], [3.05, 8.826, 24.327], [8.31, 0.719, 22.317], [1.301, 5.969, 22.317], [10.051, 0.764, 24.274], [10.021, 8.056, 18.773], [1.442, 4.394, 18.839], [8.299, 3.248, 22.514], [5.627, 0.533, 15.976], [8.111, 7.096, 18.636], [8.684, 9.529, 19.309], [1.298, 8.497, 22.516], [9.492, 5.478, 12.187], [2.851, 8.58, 19.376], [3.048, 7.387, 22.802], [6.547, 7.386, 22.803], [1.299, 9.972, 23.902], [5.323, 6.713, 18.372], [3.097, 1.933, 20.579], [8.687, 5.027, 15.031], [4.804, 0.723, 22.316], [10.051, 3.575, 24.324], [8.3, 9.971, 23.902], [6.547, 3.576, 24.325], [1.302, 3.247, 22.512], [1.302, 4.721, 23.901], [8.133, 0.694, 20.225], [3.051, 3.575, 24.326], [10.065, 6.202, 17.396], [4.91, 5.774, 20.198], [6.548, 2.138, 22.801], [9.868, 7.176, 20.581], [2.291, 4.232, 16.472], [8.302, 4.721, 23.901], [4.713, 0.547, 20.23], [6.491, 7.147, 20.682], [9.024, 6.619, 13.794], [10.05, 2.134, 22.8], [4.8, 5.972, 22.315], [3.153, 1.771, 16.392], [7.695, 4.39, 17.554], [4.77, 1.623, 18.447], [5.923, 6.176, 16.465], [10.026, 3.459, 16.763], [1.131, 8.721, 15.358], [5.203, 8.003, 16.066], [1.274, 5.678, 17.481], [6.399, 1.954, 20.569], [0.438, 10.084, 14.161], [5.527, 9.321, 13.948], [9.191, 10.338, 13.13], [1.648, 7.194, 18.513], [3.85, 10.663, 16.988], [5.974, 8.237, 10.124], [1.508, 3.337, 14.393], [7.136, 9.326, 17.267], [1.234, 1.968, 18.592], [0.155, 8.923, 16.833], [4.315, 4.2, 19.061], [5.924, 2.377, 15.091], [6.764, 9.161, 15.475], [0.188, 7.338, 14.411], [8.147, 10.361, 14.8], [9.498, 4.344, 20.038], [3.195, 7.656, 13.866], [2.137, 5.19, 13.854]]}, "run_times": ["melt and quench of 2 cells with the learned potential PET-MAD, 64 runs (170 atoms): 2,126 to 9,686 s each on 4 vCPUs (AMD EPYC, Intel Xeon).", "r²SCAN relaxation, 126 runs (170 atoms): 477 to 2,727 s each on 16 vCPUs (AMD EPYC, Intel Xeon).", "HSE06 single point, 4 runs (170 atoms): 732 to 1,342 s each on 16 vCPUs (AMD EPYC, Intel Xeon)."]}